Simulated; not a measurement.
{"formula": "Yb5Si3", "space_group": "P6_3/mcm", "property": "orbital make-up of the electronic states", "method": {"name": "r²SCAN, with Löwdin's projections of the states", "program": "our DFT code", "known_error": "In our tests on 61 crystals, our DFT code and VASP agreed within 0.05 eV on a centre and 1 point on a share nine times in ten, but another choice of orbitals often changes a share by 10 to 60% of itself, and typically moves a centre by 0.1 eV, or by 0.3 for an early metal's d and 0.7 for a metal's p."}, "notes": ["Our DFT code projects the states on free atoms' orbitals, made orthogonal by Löwdin's method, and our own script averages over energy, so counts and shares are approximate.", "A shell's centre is the mean energy of the middle 80% of its filled states, over all its element's atoms, and its marks are the means around their 10% and 90% points. Its count includes its share of the bonds, so a formally empty shell has one too.", "Energies are from the Fermi level, and states are counted down to −12 eV, or −17 for Yb 5d and Si 3p. A shell may have gaps between its marks, so its centre is a mean and needn't be a level. Weight in a distant band can pull a mark far out, and the centre too.", "Densities of states are of both spins, and are converged to about 5%, except beside narrow peaks and in dips. Those at the Fermi level are averaged over about 0.1 eV, so beside a steep edge they take in its tail.", "The rest of the states lies in shells that aren't named, such as most elements' outer s, or in no orbital, as between the atoms. Most metals' empty p shells aren't projected on, so their neighbours' counts and shares take in part of that weight.", "The d shell of Yb is wide enough to take in part of the neighbours' states, so its weight in the filled states and at the Fermi level can be too high.", "These states are calculated without spin–orbit coupling, which would split Yb 4f.", "The remaining notes are on the crystal's structure and ground state.", "A real form can lie above another if it is made at high pressure or temperature. DFT can also misrank two forms, as r²SCAN puts rutile above anatase, and hcp Co above bcc.", "r²SCAN binds trivalent Yb too weakly, by about 0.6 eV for each Yb atom beyond its usual error, and divalent YbCl₂ by 0.4, in our tests against measurement. It also puts Yb's filled 4f levels too high, which narrows the gap of a compound of divalent Yb or closes it."], "caution": "The crystal's structure or ground state is in some doubt; see the notes after the results.", "values": {"filled_shells": {"Yb 5d": {"electrons_per_atom": 1.7, "centre_eV": -2.53, "lower_mark_eV": -7.1, "upper_mark_eV": -0.4}, "Yb 4f": {"electrons_per_atom": 13.6, "centre_eV": -0.67, "lower_mark_eV": -1.1, "upper_mark_eV": -0.3}, "Si 3p": {"electrons_per_atom": 3.0, "centre_eV": -1.61, "lower_mark_eV": -3.1, "upper_mark_eV": -0.4}}, "states_at_the_fermi_level_per_eV_per_atom": 2.7, "mean_states_per_eV_per_atom_in_ranges_from_the_fermi_level": {"−1.5 to 0 eV": 6.36, "−0.3 to 0 eV": null, "0 to 0.3 eV": 0.87, "0 to 1.5 eV": 0.6}, "shares_at_the_fermi_level_percent": {"Yb 4f": 89, "Yb 5d": 6, "Si 3p": 5, "the rest": 1}, "states_at_the_fermi_level_per_eV_per_atom_of_its_element": {"Yb 5d": 0.24, "Yb 4f": 3.86, "Si 3p": 0.33}}, "structure": {"cell": {"a": 8.499, "c": 6.45}, "sites": [["Yb", "4d", "1/3", "2/3", 0], ["Yb", "6g", 0.2737, 0, 0.25], ["Si", "6g", 0.6213, 0, 0.25]], "relaxed_in": "r²SCAN", "starting_structure": "a calculated one from the Materials Project"}, "ground_state": {"method": "r²SCAN", "program": "our DFT code", "energy_above_hull_meV_per_atom": 54, "magnetic_order": "ferrimagnetic", "kind_of_order_is_decided_in_this_method": false}, "notes_on_the_results": {"notes": ["No value is given for the mean density of states from −0.3 to 0 eV, since the k-mesh may be too coarse for it.", "Within 1.5 eV of the Fermi level the density of states, per eV and atom and averaged over about 0.1 eV, is highest (19.36) at −0.75 eV. It stays above half of that from −0.88 to −0.63 eV. Within 1.5 eV of the Fermi level it is lowest (0.15) at +0.35 eV.", "The remaining notes are on the crystal's structure and ground state.", "The crystal lies 54 meV per atom above another structure of this formula, one built by analogy with a form of Ca₅Si₃, in space group I4/mcm.", "The magnetic order is undecided, since the lowest states are too close to rank with confidence. DFT often gives a metal weak moments that the real one lacks, so this one's may not be real.", "Spin–orbit coupling takes the ground state's largest spin moment from 0.33 to 0.21 μB."]}, "run_times": {"this_property": ["Our DFT code, r²SCAN single point with density of states (16 atoms, 150 k-points, 810-point k-mesh for the density of states, spin-polarised): 34 min on 16 vCPUs (AMD EPYC)."]}}